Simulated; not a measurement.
{"formula": "RhCu5Au6", "space_group": "Immm", "property": "optical response and colour of a metal", "method": {"name": "r²SCAN", "program": "dft", "known_error": "In our tests on 21 metals, its reflectance near 633 nm missed the measured one by 4 percentage points in the median, but by 19 to 28 in copper, TiN and AuAl₂, and in an earlier test by 38 in VN."}, "notes": ["The spectrum is that of independent particles, without local fields or spin–orbit coupling. The free electrons' damping isn't calculated, but taken as 0.1 eV. The transitions between bands are smeared by 0.1 eV, and their lifetimes, which would smooth peaks and dips, are left out.", "A reflectance is a flat surface's at normal incidence, and the colour is that of its mirror reflection in daylight. They and ε are means over polarisations. The film is free-standing and has that mean ε, and the sunlight is AM1.5G. The sphere is far smaller than the wavelength, and a value for a range is a mean over photon energy.", "r²SCAN puts the filled d bands of Cu and Au too high, so any transitions from them begin too low, in a true metal by some tenths of an eV.", "The lowest plasmon is taken as the first energy at which ε₁ rises through zero with an ε₂ under 2, or under 5 if that zero is sharp."], "structure": {"cell": {"a": 4.086, "b": 7.18, "c": 12.056}, "sites": [["Rh", "2a", 0, 0, 0], ["Cu", "2d", 0.5, 0, 0.5], ["Cu", "4i", 0, 0, 0.3284], ["Cu", "4j", 0.5, 0, 0.1585], ["Au", "4h", 0, 0.2363, 0.5], ["Au", "8l", 0, 0.2594, 0.1686]], "relaxed_in": "r²SCAN", "starting_structure": "a calculated one from the Alexandria database"}, "values": {"unscreened_plasma_energy_of_free_electrons_eV": 5.67, "least_unscreened_plasma_energy_over_polarisations_eV": 5.46, "polarisation_of_plasmon_and_onset": "none, as they are those of the mean ε", "lowest_plasmon_eV": null, "interband_onset_eV": null, "reflectance_percent": {"450 nm": 56, "550 nm": 66, "633 nm": 69, "650 nm": 69}, "permittivity_at_633_nm": {"ε1": -12, "ε2": 16}, "interband_ε2": {"0.5 eV": 83, "0.75 eV": 38, "1 eV": 36, "1.25 eV": 34, "1.5 eV": 23, "2 eV": 15, "3 eV": 8.8, "5 eV": 5.3}, "plasmonic_quality_−ε1/ε2_at_633_nm": 0.77, "colour_CIELAB": {"L*": 85, "a*": -1, "b*": 9, "C*": 9}, "sunlight_absorbed_by_an_opaque_piece_percent": 29, "daylight_through_a_10_nm_film_percent": 29, "width_of_hyperbolic_range_eV": 0.0, "absorption_of_a_small_sphere_in_water_um2_per_um3": {"400 to 700 nm": 22, "700 to 1350 nm": 3.6}, "mean_interband_ε2_from_800_to_2500_nm": 38}, "ground_state": {"method": "r²SCAN", "program": "dft", "energy_above_hull_meV_per_atom": 37, "magnetic_order": "none"}, "notes_on_the_results": {"notes": ["The free electrons' plasma energy is 5.67 eV (6.0 along a, 5.5 along b and 5.5 along c). The mean ε₁ first rises through zero at 6.04 eV, but with an ε₂ of 4.5 that is too damped to count as a plasmon. With such a loss a zero counts only if its width is under a fifth of its energy, and this one's width is more than that energy. The mean ε has no plasmon up to 24 eV.", "The mean ε₂ of the transitions between bands is already over 1 at 0.3 eV, the lowest energy that is looked at, so no onset is given.", "The absorption of a small sphere of it in water has no strong, clear peak between 0.5 and 5 eV, but rises to 84 μm² per μm³ by 5 eV. The sphere's plasmon needs ε₁ near −3.5 and a small ε₂.", "From 5.92 eV to 8 eV, the highest that is looked at, ε₁ is negative for one polarisation and positive for another. But to count as hyperbolic it has to be larger in size than ε₂ in both, and no such range is 0.05 eV wide. Within that stretch it comes nearest at 7.04 eV, where ε is −0.30 + 4.1i along a, 0.40 + 4.3i along b and −0.22 + 4.0i along c."]}, "run_times": {"this_property": ["r²SCAN single point with independent-particle optics (12 atoms, 324 k-points, 162-point k-mesh for the optics, 176 bands, k·p interpolation between the k-points): 4.3 min on 4 vCPUs (Intel Xeon)."]}}